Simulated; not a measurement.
{"formula": "Sb2TeSe2", "space_group": "R-3m", "property": "dielectric response", "method": {"name": "r²SCAN perturbation theory for the field, and r²SCAN+rVV10 finite displacements for the vibrations, at 0 K", "program": "dft", "known_error": "In our tests against measurements, in r²SCAN, electronic permittivities of main-group and closed-shell compounds were typically 4% too high (65 crystals), and static ones over 40 were from 6 to 130% too high, the largest worst (8, mostly measured at room temperature)."}, "notes": ["In our tests on crystals that have gaps under 1.5 eV and no Pb or Bi, the electronic permittivity was up to 40% off.", "The indices and the reflectance, at normal incidence, hold well below the gap and above the vibrations, and the polarisability is by Clausius and Mossotti's relation. A single permittivity is a mean over directions, and the single index and the reflectance follow from the mean electronic permittivity. The principal indices are listed lowest first, and the birefringence is their spread.", "Tensors have x along a and y in the plane of a and b, and a Born tensor is that of the atom at its site's listed position, with a row for each direction of the field.", "The listed frequencies are harmonic, at Γ and transverse, with each degenerate set given once. Stability away from Γ wasn't calculated.", "The remaining notes are on the crystal's structure and ground state.", "The ground state's two gaps alone don't show whether spin–orbit coupling has inverted the bands.", "Without spin–orbit coupling, a narrow gap in r²SCAN+rVV10 of a compound of Sb, Te, Hg or Tl can be too wide as well as too narrow.", "With spin–orbit coupling a gap in r²SCAN+rVV10 is usually too narrow, unless the bands are inverted, so it needn't be nearer the real one than the gap without."], "caution": "Some of these results are doubtful; see the notes after them.", "structure": {"cell": {"a": 4.117, "c": 29.586}, "sites": [["Sb", "6c", 0, 0, 0.403], ["Te", "3a", 0, 0, 0], ["Se", "6c", 0, 0, 0.2131]], "relaxed_in": "r²SCAN+rVV10", "starting_structure": "a calculated one from the Materials Project"}, "values": {"static_permittivity": 248, "electronic_permittivity": 27.3, "ionic_permittivity": 220, "refractive_index": 5.22, "principal_refractive_indices": [4.186, 5.67, 5.67], "birefringence": 1.484, "reflectance_below_the_gap": 0.46, "electronic_polarisability_Å3_per_formula_unit": 31.0, "static_permittivity_tensor": [[361, 0, 0], [0, 361, 0], [0, 0, 20.9]], "electronic_permittivity_tensor": [[32.1, 0, 0], [0, 32.1, 0], [0, 0, 17.5]], "born_charges_e": [{"site": "Sb", "mean": 6.58, "tensor": [[8.57, 0, 0], [0, 8.57, 0], [0, 0, 2.58]]}, {"site": "Te", "mean": -4.37, "tensor": [[-4.84, 0, 0], [0, -4.84, 0], [0, 0, -3.44]]}, {"site": "Se", "mean": -4.39, "tensor": [[-6.15, 0, 0], [0, -6.15, 0], [0, 0, -0.86]]}], "infrared_active_frequencies_cm-1": [49, 112, 124, 176], "permittivity_that_each_adds": [218, 1.28, 0.6, 0.51], "other_optical_frequencies_cm-1": [54, 84, 131, 195], "highest_polar_longitudinal_frequency_cm-1": 185}, "ground_state": {"method": "r²SCAN+rVV10", "program": "dft", "energy_above_hull_meV_per_atom": 47, "magnetic_order": "none"}, "notes_on_the_results": {"notes": ["Of the 220 that the ions add to the mean permittivity, 218 comes from the vibration at 49 cm⁻¹ (kinetic energy 54% Sb, 29% Se and 18% Te). The polar vibrations' mean frequency, weighted by what each adds and taken over inverse squares, is 49 cm⁻¹.", "The lowest optical vibration's kinetic energy is 54% Sb, 29% Se and 18% Te, and the highest one's 50% Se and 50% Sb.", "Spin–orbit coupling may invert the bands, and these values, which leave it out, could then be far off.", "The structure's symmetry forbids piezoelectricity.", "The remaining notes are on the crystal's structure and ground state.", "Another structure of this formula, one from the Materials Project in space group R3m, lies 38 meV per atom below the crystal."]}, "run_times": {"this_property": ["r²SCAN+rVV10 finite-difference Γ-point phonons with their ground state, 2 runs (5 atoms): 63 s (338 k-points) and 79 s (1,058 k-points) on 16 vCPUs (AMD EPYC).", "r²SCAN DFPT permittivity and Born charges with their ground state (5 atoms, 338 k-points, 8,112-point k-mesh for the field's response in a reduced basis): 28 min on 32 vCPUs (Intel Xeon).", "Together these used 16 vCPU-hours."]}}